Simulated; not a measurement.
{"property": "adsorption energy beyond DFT", "adsorbate": "SiCl4", "adsorbate_name": "silicon tetrachloride", "adsorbate_formula": "Cl4Si", "surface": "graphite(0001)", "series": ["Adsorption of the chlorosilanes on graphite(0001), changing the number of Cl", "Adsorption of the compounds MCl4 on graphite(0001), changing the central atom M", "Adsorption of SiCl4 on layered materials, changing the material"], "definition": "The energy of the slab with one adsorbate, less those of the relaxed clean slab and the free adsorbate, so that a negative one means binding. It has no zero-point, thermal or spin–orbit term.", "slab": "The slab was cut from the bulk crystal, with 3 sheets. The lowest 2 are held. Its cell has 150 C, and one adsorbate on one side, which is 0.77 per nm².", "structures": "A value beyond DFT is from single points on r²SCAN+rVV10's lattice and structures, and not at its own minimum. The structure with the adsorbate is the lowest found in which it stays whole, from poses that learned potentials proposed. No atom of it is within bonding distance of the surface, and it has no ordinary hydrogen bond.", "methods": {"RPA": "Exact exchange and the RPA's correlation on PBEsol's orbitals, with PAW, cutoffs of 570 eV for the orbitals and 200 eV for the response, and the DFT code's own corrections for that cutoff and for the mesh. It takes the whole slab, without spin, in a cell 26 Å high, with a shifted 2×2 mesh, and the free adsorbate in a box. The slab has Fermi–Dirac smearing of 0.1 eV.", "the functionals": "Plane-wave PAW DFT, with a dipole correction and Gaussian smearing of 0.2 eV, extrapolated to none. r²SCAN+rVV10 relaxed the slabs at a cutoff of 570 eV with a shifted 3×3 mesh. rev-vdW-DF2 and RPBE-D3 are self-consistent single points on those structures, at 510 eV. D3 is the dftd3 library's, with zero damping for RPBE. The free adsorbate is in a box, at Γ with 0.01 eV of smearing. The DFT code's cutoffs are the middle of a smooth edge, and its single points have its search for lower electronic states. The slab's runs have no spin."}, "known_errors": {"beyond DFT": "This sort of face and adsorbate is unchecked against measurements. Against 7 measured energies of small molecules on graphite, RPA erred by 0.07 eV (24%) on average, nearly all by binding too weakly, which met our marks; r²SCAN+rVV10 erred by 0.01 eV (4%) in the same cases. In tests of convergence alone, a finer mesh or a higher response cutoff moved the RPA by 0.01 eV (1%) on average.", "the functionals": "Against 9 measured energies of hydrocarbons, N₂ and CO on graphite or graphene, r²SCAN+rVV10 passed our check. It missed them by 0.01 eV on average (3% of their mean), and changes between like cases by 0.02 eV (7%). The other methods' errors in the energies were 6% in rev-vdW-DF2 and 6% in RPBE-D3. None of those adsorbates had Cl or Si, so this case counts as unchecked. In 76 adsorptions of molecules on silicon and, less often, its oxide and nitride, mostly weak ones, the mean differences from our values corrected to CCSD(T) were 8% (0.05 eV) for r²SCAN+rVV10, 10% for rev-vdW-DF2, 12% for ωB97M-V, 15% for RPBE-D3 and 17% for HSE06-D3. In 70 random cases, two searches that were at least as thorough as this one differed by over 0.05 eV in five (by up to 1.2 eV, or about 50%), and in a sixth only one of them found a minimum with the molecule whole. So a lower structure is missed in a few per cent or more. In 25 cases, 1.3 to 2 times the area moved the energy by 0.02 eV on average (1%), and 0.19 at most. In 27 cases on nine crystalline faces, a slab half as thick again moved it by 0.01 eV on average (1%) and 0.08 at most, but on rutile TiO₂(110) the thickness moved it by up to 0.3 eV (12%)."}, "adsorption_energy_eV": {"RPA": -0.38, "r²SCAN+rVV10": -0.43, "rev-vdW-DF2": -0.4, "RPBE-D3": -0.39}, "agreement": "All the methods agree on the sign.", "structure": {"about": "In Å, from the slab's nearest atom, with z along the outward normal.", "cell_ang": [[12.274, 0.0, 0.0], [-6.137, 10.629, 0.0], [0.0, 0.0, 28.0]], "adsorbate": ["Si -2.43 -1.43 4.03", "Cl -0.77 -0.49 3.36", "Cl -2.45 -3.34 3.36", "Cl -2.43 -1.43 6.06", "Cl -4.07 -0.46 3.36"], "nearest_atoms_of_the_slab": ["C 0.00 0.00 0.00", "C -2.45 -4.25 0.00", "C -4.91 0.00 0.00", "C 0.00 -1.42 0.00", "C -3.68 0.71 0.00", "C -1.23 -3.54 0.00", "C -3.68 -3.54 0.00", "C -4.91 -1.42 0.00", "C -1.23 0.71 0.00", "C -2.45 0.00 0.00", "C -1.23 -2.12 0.00", "C -3.68 -2.12 0.00", "C -2.45 -1.42 0.00"]}, "run_times": ["the RPA on PBEsol's orbitals, in the DFT code, 2 runs (150 to 155 atoms): 349 to 371 s each on one H200.", "the RPA on PBEsol's orbitals, for the free adsorbate, in the DFT code (5 atoms): 21 s on one H100."]}